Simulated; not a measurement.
{"formula": "CaCu2Al2", "space_group": "I4/mmm", "property": "Bader charges", "method": {"name": "r²SCAN, with Bader's analysis of the density", "program": "our DFT code", "known_error": "In our tests on over 100 crystals, our DFT code's and VASP's mean charges of an element differed by 0.01 e in the median, and by about 0.3 e at most, in perchlorates, where our DFT code's match a calculation with all the electrons."}, "notes": ["A Bader charge is not an oxidation state: in a salt it's usually smaller, and in an alloy it also counts how the atoms share the space.", "Our own script averages the atoms' charges, and gives any maximum of the density on a bond between two like atoms of a non-metal or metalloid to those atoms.", "Electrons between the atoms, as in an electride, count as an atom's unless the density has a maximum there."], "values": {"mean_charges_e": {"Ca": 1.39, "Cu": -1.79, "Al": 1.1}, "mean_basin_volumes_Å3": {"Ca": 13.8, "Cu": 25.1, "Al": 12.2}}, "structure": {"cell": {"a": 4.076, "c": 10.654}, "sites": [["Ca", "2a", 0, 0, 0], ["Cu", "4e", 0, 0, 0.3839], ["Al", "4d", 0, 0.5, 0.25]], "relaxed_in": "r²SCAN", "starting_structure": "a calculated one from the Alexandria database"}, "ground_state": {"method": "r²SCAN", "program": "our DFT code", "energy_above_hull_meV_per_atom": 45, "magnetic_order": "none"}, "run_times": {"this_property": ["Our DFT code, r²SCAN single point with Bader charges (5 atoms, 972 k-points): 10 s on 4 vCPUs (AMD EPYC)."]}}